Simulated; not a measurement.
{"formula": "LaAg", "space_group": "Pm-3m", "property": "relaxed structure and ground state", "method": {"name": "r²SCAN+D4", "program": "dft", "in_general": "The crystal is relaxed with density functional theory in a plane-wave PAW code, using r²SCAN+D4, with spin. That is r²SCAN, a meta-GGA functional, with the D4 correction for dispersion forces. DFT starts from a learned potential's guess (PET-MAD or PET-OMat) where that lies near the starting structure, and from the starting structure too where the guess goes far. A few collinear magnetic orders are tried wherever a moment survives, and the relaxation keeps the starting symmetry unless such an order lowers it. All this is at 0 K, for perfectly ordered crystals, without zero-point energy, spin–orbit coupling or a Hubbard U. D4 adds an attraction between pairs of atoms, whose strength goes by their elements, their numbers of neighbours and their estimated charges, and a term for triples. For many elements the pairs' strength can change abruptly with the number of neighbours, which put steps of up to 40 meV per atom in the energies of their measured crystals as we scaled the cells. Such steps turned up with Be, Na, Mg, K, Ca, Cr, Mn, Fe, Co, Ni, Rb, Sr, Tc, Ru, Pd, In, Sn, Cs, Ba, Eu, Re, Os, Tl and Pb, though seldom with some of them. Smaller ones, of up to about 7 meV per atom, also turned up with some of the other elements, most often Mo and W."}, "structure": {"cell": {"a": 3.801}, "sites": [["La", "1a", 0, 0, 0], ["Ag", "1b", 0.5, 0.5, 0.5]], "relaxed_in": "r²SCAN+D4", "starting_structure": "a calculated one from the Materials Project", "before_relaxation": {"space_group": "Pm-3m", "cell": {"a": 3.811}, "sites": [["La", "1a", 0, 0, 0], ["Ag", "1b", 0.5, 0.5, 0.5]]}}, "values": {"volume_Å3_per_atom": 27.46, "density_g_per_cm3": 7.46, "formation_energy_eV_per_atom": -0.241, "band_gap_eV": 0.0, "magnetic_order": "none"}, "notes_on_the_results": {"notes": ["Relaxed LaAg: space group Pm-3m, 2 atoms in the primitive cell, 27.46 Å³ per atom, 7.46 g/cm³", "Neighbours: La has 8 Ag at 3.29 Å and 6 La at 3.80 Å. Ag has 8 La at 3.29 Å [cube]. The shortest Ag–Ag distance is 3.80 Å.", "Formation energy: −0.241 eV per atom, from double hcp La (space group P6_3/mmc) and fcc Ag (space group Fm-3m).", "Magnetism: no moments. No lower state came from starting with parallel or opposed spins.", "Band gap (r²SCAN+D4): none, so it is a metal. The density of states at the Fermi level, averaged over about 0.1 eV, is 0.76 per eV per atom."]}, "run_times": {"this_calculation": ["The learned potential PET-MAD, first guess at the structure, which DFT may not use (2 atoms): 10 s on 4 vCPUs (AMD EPYC).", "r²SCAN+D4 single point, 9 runs: from 2 s (2 atoms, 11×11×11 k-mesh, light settings) to 14 s (4 atoms, 512 k-points, spin-polarised, light settings) on 4 vCPUs, summing to 64 s.", "r²SCAN+D4 relaxation, 2 runs (2 atoms, 4 steps): 6 s (13×13×13 k-mesh) and 21 s (4,000 k-points) on 4 vCPUs.", "r²SCAN+D4 single point with band energies (2 atoms, 864 k-points, bands at 140 k-points): 3 s on 4 vCPUs (AMD EPYC).", "Together these used 6.9 vCPU-minutes."]}}